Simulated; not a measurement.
{"formula": "TbHo3S6", "space_group": "P2_1/m", "property": "point defect", "of": {"defect": "Zr on Ho's site", "site": ["Ho", "2e", 0.1611, 0.25, 0.5843]}, "method": {"name": "HSE06 supercell at one k-point, with the atoms held where r²SCAN left them after a search in PBEsol, and corrected for its size", "program": "VASP 6.6.1, with our DFT code for the band gap and the permittivities, and pydefect 0.10.1 for the correction"}, "notes": ["Only the nearest neighbours are listed, so longer bonds may be left out.", "A shallow level's depth isn't the hybrid's own, since the model takes its mass and permittivity from the study in r²SCAN.", "The remaining notes are on the crystal's structure and ground state.", "Tb and Ho are calculated as trivalent, with their 4f electrons held in the core, so those moments and levels are left out. Their PAW files are pslibrary's, regenerated with an added f projector that was set by agreement with VASP.", "The gap in r²SCAN is typically 20 to 30% too narrow, by our tests."], "caution": "Some of these results are doubtful; see the notes after them.", "values": {"host_band_gap_eV": 1.9, "stable_charges": [1, 0], "transition_levels": [{"charges": "+1/0", "above_valence_band_eV": 1.86, "below_conduction_band_eV": 0.04, "kind": "shallow donor"}]}, "structure": {"cell": {"a": 10.966, "b": 3.925, "c": 11.233, "beta": 108.77}, "sites": [["Tb", "2e", 0.0452, 0.25, 0.1913], ["Ho", "2e", 0.1611, 0.25, 0.5843], ["Ho", "2e", 0.4343, 0.25, 0.3317], ["Ho", "2e", 0.682, 0.25, 0.0032], ["S", "2e", 0.1122, 0.25, 0.9626], ["S", "2e", 0.3973, 0.25, 0.5623], ["S", "2e", 0.4774, 0.25, 0.1127], ["S", "2e", 0.7433, 0.25, 0.7757], ["S", "2e", 0.8077, 0.25, 0.2509], ["S", "2e", 0.9184, 0.25, 0.5975]], "relaxed_in": "r²SCAN", "starting_structure": "a calculated one from the Alexandria database"}, "ground_state": {"method": "r²SCAN", "program": "our DFT code", "energy_above_hull_meV_per_atom": 3, "magnetic_order_without_4f_moments": "none"}, "notes_on_the_results": {"notes": ["Charges from +1 to −1 were calculated, in a supercell of 60 atoms whose images lie 11.0 Å apart. There, at one mean-value k-point, away from Γ, VASP relaxed 13 defect structures with PBEsol, and then, with r²SCAN, the best at each charge that the defect held. A relaxation stops, often at its first step in the second functional, once it is predicted to gain under 4 meV more in the first or 8 meV in the second, and that gain is counted. One that runs out of steps may have up to 50 meV left. The size correction (after Kumagai and Oba) uses a static permittivity of 14.6 to 17.7 by axis. Of three sites it is on the one that is lowest at a charge of +1, by 0.05 and 0.11 eV in PBEsol. Its other charges were started only there, and on another site its levels may differ.", "VASP then ran HSE06 on three of the defect's structures and on the perfect cell, with the atoms held. Those are the states that were stable in r²SCAN or might become so, with any other spin that lay lowest in PBEsol but that neither of the two could hold, and the hybrid hasn't tested any other charge. The valence-band top is the perfect cell's highest level, moved by r²SCAN's step from its k-point to the true top, and the gap of 1.9 eV is HSE06's by our DFT code. The 4f electrons of Tb and Ho are held in the core, so any band edge, level or trapping that they would bring is left out.", "As the Fermi level rises through the gap, the defect's charge goes from +1 to 0. (+1/0) is shallow: no deeper state of its electron was found, and a hydrogen-like model with a calculated band mass of 0.72 free-electron masses binds it by roughly 0.038 eV. No negative state was found to be stable in the gap (though the crossing (+1/−1) lies only 0.09 eV inside the conduction band).", "Counting from the valence-band top, the study from r²SCAN's energies, in the same gap, has (+1/0) shallow, about 0.038 eV from the conduction-band bottom by a hydrogen-like model.", "At a charge of +1, it has 6 S at 2.52 to 2.62 Å, where Ho had 6 S at 2.64 to 2.76 Å.", "Where Zr has a partly filled d or f shell, its levels are less sure, since its structures and spins come from semilocal functionals, and a hybrid too can misplace such a shell. At a charge of −1 the extra electrons spread widely from each of the search's usual starting structures that settled in PBEsol, whose conduction band lies too low. So four distorted starting structures were relaxed again at a k-point where that band lies 0.58 eV higher. None gave a settled structure with those electrons localised in the gap. A DX centre isn't ruled out."], "on_the_method": {"known_error": "Twenty donors' levels were 0.13 eV from measured ones on average, but the eight deeper than 0.1 eV were 0.3 off and the worst 1.2."}}, "run_times": {"this_property": ["Our DFT code, r²SCAN single point (20 atoms, 24 k-points): 16 s on 4 vCPUs (Intel Xeon).", "Our DFT code, HSE06 single point (20 atoms, 48 k-points): 2.0 min on 32 vCPUs (Intel Xeon).", "Our DFT code, r²SCAN single point with band energies (20 atoms, 48 k-points, bands at 4 k-points): 31 s on 4 vCPUs (Intel Xeon).", "Our DFT code, r²SCAN DFPT Γ-point phonons, permittivity and Born charges with their ground state (20 atoms, 48 k-points, 336-point k-mesh for the field's response in a reduced basis): 26 min on 16 vCPUs (Intel Xeon).", "pydefect, finite-size charge corrections, 17 runs: 2 s each on 4 vCPUs, summing to 34 s.", "Its runs, timed or not, include those on the perfect crystal, and the semilocal search for the defect's structures."]}}